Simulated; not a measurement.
{"formula": "Ba6Fe8S15", "space_group": "I4/m", "property": "magnetocrystalline anisotropy and orbital moments", "method": {"name": "r²SCAN with spin–orbit coupling, by second variation with a local stand-in for r²SCAN's exchange–correlation kernel in the spins' response", "program": "dft", "known_error": "On insulators with first-row d³ or high-spin d⁵ ions in our tests, it missed the measured anisotropy by up to 0.35 meV per magnetic atom."}, "notes": ["Orbital moments are means over a site's atoms, within atomic spheres, in second variation, and positive where parallel to the atom's spin.", "None of the insulators with first-row d³ or high-spin d⁵ ions that we set against measurement had a measured anisotropy over 0.3 meV per magnetic atom. Where the calculated one was larger, PBE and r²SCAN have differed by as much as a factor of two or three.", "The finest k-mesh has 216 points, with 693 empty bands and a smearing of 0.05 eV.", "The anisotropy is for 0 K, and includes the dipolar energy. We haven't tested the orbital moments against measurements.", "An element's sites are numbered as they come in the structure.", "The remaining notes are on the crystal's structure and ground state.", "r²SCAN's large moments can open a gap in a chalcogenide or pnictide of Fe, Co or Ni that is really a metal, as FeSe is, though a real gap may also be over twice as wide.", "r²SCAN can choose the wrong magnetic order, or give one to a crystal that really has none."], "caution": "Some of these results are doubtful; see the notes after them.", "values": {"anisotropy_constant_MJ_per_m3": -0.57, "anisotropy_energy_meV_per_magnetic_atom": -0.3, "easy_plane_at_right_angles_to": "c", "direction_is_clear_of_the_known_error": false, "orbital_moments_μB": {"spins along c": {"Fe": 0.036, "S3": 0.002}, "spins along a": {"Fe": 0.049, "S3": 0.001}}}, "structure": {"cell": {"a": 11.55, "c": 10.15}, "sites": [["Ba", "4e", 0, 0, 0.3044], ["Ba", "8h", 0.1266, 0.2516, 0], ["Fe", "16i", 0.0636, 0.3452, 0.3703], ["S", "2a", 0, 0, 0], ["S", "4c", 0, 0.5, 0], ["S", "8h", 0.3065, 0.6105, 0], ["S", "16i", 0.078, 0.7233, 0.2304]], "relaxed_in": "r²SCAN", "starting_structure": "a measured one from the Crystallography Open Database"}, "ground_state": {"method": "r²SCAN", "program": "dft", "energy_above_hull_meV_per_atom": 14, "magnetic_order": "antiferromagnetic"}, "notes_on_the_results": {"notes": ["In the calculated order, spins are parallel out to 2.63 Å, and opposed in all of the Fe–Fe pairs at 3.67 Å and in none at 3.87 Å. The real crystal's pattern can be another.", "Spin–orbit coupling is added to the collinear state by second variation. In r²SCAN the spin moments within atomic spheres are Fe ±3.31, S2 ±0.22, S3 ±0.17 μB. Without spin–orbit coupling, and on a rough k-mesh, the gap is about 0.4 eV.", "The spins come out lying in the plane at right angles to c. Along c they cost 0.301 meV per magnetic atom more, so K = −0.57 MJ/m³. In our tests on insulators semilocal functionals have missed by as much as this K, so which direction is easiest is in some doubt.", "In meV per magnetic atom, the energy along a less that along c is made of −0.318 from spin–orbit coupling in second variation and +0.018 from the dipolar fields of every atom's moment, an anion's too (without a sample's shape). Half the change in each element's spin–orbit energy is Ba +0.004, Fe −0.339, S +0.019. That splits what two elements cause together equally between them, and would add up to the first part if second order were exact."]}, "run_times": {"this_property": ["r²SCAN single point with force-theorem magnetic anisotropy, 2 runs (58 atoms, 3×3×3 k-mesh, spin-polarised): 10 min and 49 min (6×6×6 k-mesh for the non-self-consistent bands) on 16 vCPUs (AMD EPYC).", "pymatgen, Ewald sums of magnetic dipoles: 1 s on 4 vCPUs (AMD EPYC).", "Together these used 16 vCPU-hours."]}}